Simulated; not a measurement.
{"conductor": "Mo (bcc)", "grain_boundary": "asymmetric 61.9° boundary (1 -5 5)/(-7 -1 1) (Σ17)", "guest": "C", "series": ["One C atom in each repeat of the asymmetric 61.9° boundary (1 -5 5)/(-7 -1 1) (Σ17) of Mo (bcc)"], "method_of_the_energies": "Plane-wave PAW DFT in our DFT code, at 0 K, without vibrations or spin–orbit coupling. The periodic cell has 276 atoms, and two boundaries about 15 Å apart, which an inversion makes alike. r²SCAN relaxed its atoms (to 0.015 eV/Å, on a coarser mesh, and without the program's test for saddles) and its third vector. The energies are single points on a mesh of 14 k-points in the whole zone, in a single layer along the normal, with a Gaussian smearing of 0.15 eV extrapolated to none, and with the search for lower electronic states on. Those in PBEsol and RPBE are on r²SCAN's structures, scaled evenly to each method's own bulk volume. The plane waves fade out smoothly around 540 eV in r²SCAN, 510 eV in PBEsol and 510 eV in RPBE. The segregation energy is the cost of moving the guest to the boundary from the perfect crystal, so a negative one favours the boundary. In the perfect crystal the guest has the lowest of 2 forms that r²SCAN relaxed, in holes that a learned potential proposed or in an atom's place. That cell is fixed, and has 144 sites and 64 k-points. Any of the host's atoms that are gained or lost count at the bulk's energy. The clean boundary has the same cutoffs and k-points.", "method_of_the_resistance": "Landauer transmission at zero bias between two semi-infinite perfect crystals, from plane-wave PAW DFT in our DFT code, in r²SCAN, PBEsol and LAK (the meta-GGA of Lebeda, Aschebrock and Kümmel), all on one structure. The junction's potential comes from a slab of 411 atoms, with about 15 Å or more of each crystal, k-points that span 38 Å or more, a Gaussian smearing of 0.1 eV and no search for lower electronic states. Each crystal's potential comes from a bulk run of its own. The plane waves fade out smoothly around 540 eV in r²SCAN, 510 eV in PBEsol and 570 eV in LAK. The conductance per area, G, is averaged over the electrons' energies at 300 K, with the atoms at rest, and is summed over 38 inequivalent k-points in r²SCAN, on a fixed mesh of 12×6. With G₁ and G₂ the perfect crystals' ballistic conductances, the specific resistance is 1/G − (1/G₁ + 1/G₂)/2, a formula that takes the arriving electrons' directions to be randomised. 1 fΩ m² is 10⁻¹⁵ Ω m². The junction is one boundary of the periodic cell, cut midway to the next on each side, and not relaxed again. The program's second, refined self-consistent run was left out.", "structure_found_by": "The clean boundary is the lowest that r²SCAN relaxed after a search on learned potentials. The learned potential PET-MAD relaxed one C atom in each of 236 of the boundary's holes, which gave 64 unlike sites that lie within 4 Å of its plane and beside a disturbed atom. This series takes that potential's three lowest, and others spread evenly over its ranks. This one was number 61 from the lowest, and r²SCAN relaxed it, with no annealing. The guests repeat with the cell.", "tests": "For three lone O and C atoms at such boundaries in Ru and Cu, finer meshes at the boundary changed the segregation energy by at most 0.025 eV (2.5%). A finer sum over k-points, with 15 Å of each crystal in place of 11, changed the added resistance by at most 3% of itself. Thicker grains weren't tested with a guest. Without one, grains about 1.7 times as thick changed the resistance by 7% in MoSi2, by 4% in Cu and by under 2% in seven other conductors. On 15 ordered grain boundaries in 11 conductors, 25 Å of each crystal in the slab changed the resistance by at most 0.5%. As a second code, SIESTA with TBtrans repeated 21 of our smaller general boundaries and faults in PBEsol, on the same structures and by the same formula. Of those, 9 had guests, and all were drawn at random. Our DFT code's whole resistance differed from SIESTA's by a median 0.9%, and by at most 19%.", "lab_check": "We found no usable measurement of what a known amount of an impurity adds to a boundary's resistance. On elemental metals' clean boundaries this method missed its lab check, as in earlier studies, since real polycrystals resisted up to several times as much. These energies haven't been compared with measurements.", "geometry": {"chosen": "At random, from the boundaries with unlike planes on the two sides that fit a small periodic cell, are turned by over 15° and lie over 10° from a symmetric one, leaving out those near Σ3 to Σ11. It stands for a general boundary, but isn't a draw from a real film's.", "lower grain": {"plane": "(1 -5 5)", "along_x": "[0 -1 -1]"}, "upper grain": {"plane": "(-7 -1 1)", "along_x": "[0 -1 -1]"}, "disorientation_deg": 61.9, "that_smallest_equivalent_rotation's_axis_from_the_boundary's_normal_deg": 37, "sigma": 17, "largest_strain_of_either_grain_in_the_plane_percent": 0.0, "r²SCAN_lattice_constants_A": [3.151, 3.151, 3.151]}, "guests_per_nm2": 0.71, "segregation_energy_eV": {"r²SCAN": -0.07, "PBEsol": -0.07, "RPBE": -0.06}, "resistance": {"r²SCAN": {"specific_resistance_fOhm_m2": 1.0, "conductance_per_fOhm_m2": 0.5449, "perfect_crystal's_ballistic_conductance_per_fOhm_m2": {"lower grain": 1.17, "upper grain": 1.24}, "percent_of_channels_reflected": {"lower grain": 53.4, "upper grain": 55.9}, "percent_that_must_reflect_for_want_of_a_channel_at_the_same_wavevector_of_this_cell": {"lower grain": 4.0, "upper grain": 9.0}, "change_in_the_resistance_on_every_other_k_point_percent": 0.1}, "PBEsol": {"specific_resistance_fOhm_m2": 0.951, "conductance_per_fOhm_m2": 0.5696, "perfect_crystal's_ballistic_conductance_per_fOhm_m2": {"lower grain": 1.21, "upper grain": 1.28}, "percent_of_channels_reflected": {"lower grain": 53.0, "upper grain": 55.4}, "percent_that_must_reflect_for_want_of_a_channel_at_the_same_wavevector_of_this_cell": {"lower grain": 4.0, "upper grain": 9.0}, "change_in_the_resistance_on_every_other_k_point_percent": -0.2}, "LAK": {"specific_resistance_fOhm_m2": 1.08, "conductance_per_fOhm_m2": 0.5163, "perfect_crystal's_ballistic_conductance_per_fOhm_m2": {"lower grain": 1.13, "upper grain": 1.2}, "percent_of_channels_reflected": {"lower grain": 54.3, "upper grain": 57.0}, "percent_that_must_reflect_for_want_of_a_channel_at_the_same_wavevector_of_this_cell": {"lower grain": 4.0, "upper grain": 10.0}, "change_in_the_resistance_on_every_other_k_point_percent": 1.1}}, "its_range_across_methods_as_percent_of_their_mean": 12.5, "resistivity_that_one_such_boundary_across_a_line_every_10_nm_would_add_uOhm_cm": {"r²SCAN": 10.0, "PBEsol": 9.51, "LAK": 10.8}, "the_clean_boundary": {"r²SCAN_energy_J_m2": 1.98, "specific_resistance_fOhm_m2": {"r²SCAN": 0.952, "PBEsol": 0.899, "LAK": 1.02}}, "added_resistance": {"fOhm_m2": {"r²SCAN": 0.051, "PBEsol": 0.053, "LAK": 0.053}, "as_percent_of_the_clean": {"r²SCAN": 5.4, "PBEsol": 5.9, "LAK": 5.2}, "agreement": "Every method has the resistance rise.", "fOhm_m2_on_every_other_k_point": {"r²SCAN": 0.051, "PBEsol": 0.054, "LAK": 0.05}}, "the_boundary": {"about": "In r²SCAN, against the perfect crystal with as many atoms. An atom is disturbed if its dozen or so nearest neighbours lie, as a root mean square, over 0.27 Å from their places on either side. Those counts, the distances and the holes are of the host's atoms alone. A guest's neighbours reach to 1.25 times its shortest bond to another element, allowing for the atoms' sizes.", "guests": [{"height_over_the_boundary's_plane_A": -3.2, "neighbours_A": [["Mo", 1.94], ["Mo", 1.96], ["Mo", 2.18], ["Mo", 2.18], ["Mo", 2.18], ["Mo", 2.19]], "Voronoi_volume_A3": 9.3, "Bader_charge_e": -1.55}], "the_guest_in_the_bulk": {"sort": "an added atom", "neighbours_A": [["Mo", 1.95], ["Mo", 1.95], ["Mo", 2.18], ["Mo", 2.18], ["Mo", 2.18], ["Mo", 2.18]], "Voronoi_volume_A3": 9.2, "Bader_charge_e": -1.56}, "farthest_that_a_host_atom_moved_A": 0.38, "with_the_guests": {"repeat's_area_A2": 141.8, "excess_volume_A3_per_A2": 0.27, "disturbed_atoms_per_nm2": 31.0, "thickness_of_their_layer_A": 6.5, "change_in_pairs_within_3.8_A_per_nm2": {"Mo–Mo": -6.3}, "shortest_distances_A": {"Mo–Mo": {"here": 2.4, "in_the_bulk": 2.73}}, "roomiest_hole's_distance_to_its_atoms_A": {"here": 2.19, "in_the_bulk": 1.76}}, "clean": {"repeat's_area_A2": 141.8, "excess_volume_A3_per_A2": 0.24, "disturbed_atoms_per_nm2": 29.6, "thickness_of_their_layer_A": 5.2, "change_in_pairs_within_3.8_A_per_nm2": {"Mo–Mo": -5.6}, "shortest_distances_A": {"Mo–Mo": {"here": 2.39, "in_the_bulk": 2.73}}, "roomiest_hole's_distance_to_its_atoms_A": {"here": 2.19, "in_the_bulk": 1.76}}}, "structure": {"repeat_in_the_plane_A": [[8.9117, 0.0, 0.0], [2.2279, 15.9106, 0.0]], "lower_crystal": {"fills_the_heights_below_A": -0.11, "vectors_A": [[-4.4558, 0.0, 0.0], [-2.2279, -15.9106, 0.0], [2.2279, 1.5599, 0.2206]], "atoms_A": [["Mo", 7.798, 7.955, 0.0]]}, "atoms_between_A": [["Mo", 3.343, 7.952, -0.003], ["Mo", 7.796, 7.959, 0.003], ["Mo", 5.57, 9.514, 0.228], ["Mo", 10.024, 9.51, 0.228], ["Mo", 3.344, 11.069, 0.447], ["Mo", 7.796, 11.077, 0.458], ["Mo", 5.572, 12.633, 0.688], ["Mo", 10.024, 12.631, 0.688], ["Mo", 3.34, 14.191, 0.902], ["Mo", 7.797, 14.196, 0.906], ["Mo", 5.564, 15.752, 1.11], ["Mo", 10.031, 15.753, 1.113], ["Mo", 1.114, 1.413, 1.296], ["Mo", 5.572, 1.41, 1.304], ["Mo", 3.347, 2.982, 1.509], ["Mo", 7.792, 2.986, 1.511], ["Mo", 1.116, 4.552, 1.741], ["Mo", 5.568, 4.539, 1.755], ["Mo", 7.796, 6.095, 1.986], ["Mo", 3.344, 6.092, 1.989], ["Mo", 1.114, 7.643, 2.218], ["Mo", 5.57, 7.637, 2.22], ["Mo", 3.342, 9.189, 2.42], ["Mo", 7.797, 9.203, 2.425], ["Mo", 10.022, 10.748, 2.659], ["Mo", 5.574, 10.746, 2.66], ["Mo", 3.342, 12.287, 2.878], ["Mo", 7.797, 12.318, 2.903], ["Mo", 10.02, 13.851, 3.112], ["Mo", 5.574, 13.85, 3.112], ["Mo", 7.798, 15.441, 3.318], ["Mo", 3.342, 15.443, 3.34], ["Mo", 7.796, 1.131, 3.482], ["Mo", 3.345, 1.129, 3.483], ["Mo", 1.114, 2.761, 3.659], ["Mo", 5.569, 2.692, 3.701], ["Mo", 7.792, 4.269, 3.97], ["Mo", 3.347, 4.265, 3.972], ["Mo", 1.112, 5.805, 4.248], ["Mo", 5.572, 5.793, 4.252], ["Mo", 7.796, 7.312, 4.424], ["Mo", 3.343, 7.296, 4.427], ["Mo", 5.577, 8.869, 4.617], ["Mo", 10.016, 8.87, 4.618], ["Mo", 3.341, 10.373, 4.827], ["Mo", 7.798, 10.467, 4.851], ["Mo", 9.985, 11.971, 5.151], ["Mo", 5.612, 11.969, 5.152], ["Mo", 7.798, 13.582, 5.373], ["Mo", 3.344, 13.204, 5.373], ["Mo", 5.523, 15.135, 5.496], ["Mo", 10.073, 15.135, 5.496], ["C", 3.341, 15.142, 5.511], ["Mo", 5.571, 0.815, 5.623], ["Mo", 1.113, 1.188, 5.646], ["Mo", 3.376, 2.47, 5.868], ["Mo", 7.762, 2.473, 5.868], ["Mo", 5.57, 3.993, 6.203], ["Mo", 1.111, 4.073, 6.233], ["Mo", 3.35, 5.495, 6.591], ["Mo", 7.789, 5.502, 6.592], ["Mo", 7.794, 8.474, 6.635], ["Mo", 3.344, 8.461, 6.64], ["Mo", 5.57, 6.987, 6.917], ["Mo", 1.112, 7.015, 6.94], ["Mo", 10.017, 10.059, 7.049], ["Mo", 5.576, 10.053, 7.049], ["Mo", 7.797, 11.685, 7.405], ["Mo", 3.342, 11.606, 7.43], ["Mo", 10.013, 13.35, 7.661], ["Mo", 5.58, 13.351, 7.662], ["Mo", 3.342, 14.988, 7.681], ["Mo", 7.798, 14.978, 7.696], ["Mo", 3.351, 0.635, 7.746], ["Mo", 7.79, 0.634, 7.746], ["Mo", 5.569, 2.041, 7.944], ["Mo", 1.112, 2.056, 7.996], ["Mo", 3.341, 3.518, 8.425], ["Mo", 7.796, 3.518, 8.426], ["Mo", 5.568, 4.992, 8.885], ["Mo", 1.113, 5.018, 8.892], ["Mo", 7.797, 9.238, 8.906], ["Mo", 3.34, 9.226, 8.92], ["Mo", 5.57, 11.276, 9.328], ["Mo", 10.024, 11.277, 9.329], ["Mo", 7.795, 6.582, 9.483], ["Mo", 3.342, 6.583, 9.487], ["Mo", 3.34, 13.329, 9.666], ["Mo", 7.797, 13.345, 9.669], ["Mo", 10.028, 15.485, 9.972], ["Mo", 5.563, 15.485, 9.972], ["Mo", 10.02, 8.732, 10.214], ["Mo", 5.573, 8.734, 10.218], ["Mo", 5.566, 2.066, 10.419], ["Mo", 1.108, 2.068, 10.449], ["Mo", 7.795, 10.976, 10.772], ["Mo", 3.34, 10.968, 10.78], ["Mo", 7.794, 4.244, 10.872], ["Mo", 3.34, 4.24, 10.873], ["Mo", 5.565, 13.149, 11.146], ["Mo", 10.026, 13.149, 11.147], ["Mo", 5.566, 6.344, 11.266], ["Mo", 1.11, 6.345, 11.274], ["Mo", 3.34, 15.361, 11.457], ["Mo", 7.796, 15.36, 11.464], ["Mo", 7.793, 8.463, 11.798], ["Mo", 3.339, 8.463, 11.803], ["Mo", 3.342, 1.655, 11.85], ["Mo", 7.793, 1.655, 11.851], ["Mo", 10.022, 10.646, 12.293], ["Mo", 5.567, 10.647, 12.294], ["Mo", 5.567, 3.862, 12.323], ["Mo", 1.11, 3.865, 12.33], ["Mo", 7.794, 12.857, 12.716], ["Mo", 3.338, 12.856, 12.719], ["Mo", 3.339, 6.03, 12.784], ["Mo", 7.792, 6.03, 12.785], ["Mo", 10.021, 15.064, 13.067], ["Mo", 5.566, 15.064, 13.067], ["Mo", 10.02, 8.179, 13.297], ["Mo", 5.566, 8.18, 13.298], ["Mo", 5.565, 1.326, 13.439], ["Mo", 1.108, 1.324, 13.445], ["Mo", 7.794, 10.355, 13.799], ["Mo", 3.337, 10.355, 13.803], ["Mo", 7.792, 3.512, 13.888], ["Mo", 3.338, 3.512, 13.888], ["Mo", 5.566, 12.554, 14.22], ["Mo", 10.02, 12.553, 14.222], ["Mo", 5.566, 5.698, 14.369], ["Mo", 1.11, 5.699, 14.372], ["Mo", 3.336, 14.755, 14.578], ["Mo", 7.793, 14.756, 14.579], ["Mo", 7.794, 7.873, 14.873], ["Mo", 3.337, 7.872, 14.875], ["Mo", 3.336, 1.03, 14.954], ["Mo", 7.792, 1.029, 14.956], ["Mo", 5.565, 10.05, 15.353], ["Mo", 10.021, 10.05, 15.353]], "upper_crystal": {"fills_the_heights_above_A": 15.377, "vectors_A": [[-4.4558, 0.0, 0.0], [2.228, -15.9106, 0.0], [0.0, -6.8634, 0.2206]], "atoms_A": [["Mo", 10.02, 10.064, 15.267]]}}, "run_times": ["relaxations of the guest in the boundary's holes, on the learned potential PET-MAD (276 atoms): 511 s on 32 vCPUs (Intel Xeon).", "r²SCAN relaxation of the boundary with its guest, in our DFT code (276 atoms): 28 s on one H200.", "r²SCAN single points of the grains' perfect crystals, in our DFT code (1 atoms): 9 s on one H200.", "r²SCAN relaxation of the clean boundary, in our DFT code (274 atoms): 12 s on one H200.", "relaxations of the guest in the perfect crystal's holes, on the learned potential PET-MAD (145 atoms): 44 s on 32 vCPUs (AMD EPYC).", "r²SCAN relaxation of the guest in the perfect crystal, in our DFT code, 2 runs (144 to 145 atoms): 14 to 24 s each on one H200.", "r²SCAN single point of the perfect supercell, in our DFT code, 2 runs (144 atoms): 8 to 79 s each on one H200.", "r²SCAN single point of the guest in the perfect crystal, in our DFT code (145 atoms): 89 s on one H200.", "PBEsol relaxation of the bulk, in our DFT code (1 atoms): 7 s on 16 vCPUs (AMD EPYC).", "PBEsol single point of the guest in the perfect crystal, in our DFT code (145 atoms): 55 s on one H200.", "PBEsol single point of the perfect supercell, in our DFT code (144 atoms): 38 s on one H200.", "RPBE relaxation of the bulk, in our DFT code (1 atoms): 9 s on 16 vCPUs (AMD EPYC).", "RPBE single point of the guest in the perfect crystal, in our DFT code (145 atoms): 60 s on one H100.", "RPBE single point of the perfect supercell, in our DFT code (144 atoms): 38 s on one H200.", "r²SCAN single point of the bicrystal with its guests, in our DFT code (276 atoms): 163 s on one H200.", "r²SCAN single points of the grains' perfect crystals, in our DFT code (1 atoms): 15 s on one H100.", "PBEsol single point of the bicrystal with its guests, in our DFT code (276 atoms): 88 s on one H200.", "PBEsol single points of the grains' perfect crystals, in our DFT code (1 atoms): 26 s on one H200.", "RPBE single point of the bicrystal with its guests, in our DFT code (276 atoms): 80 s on one H200.", "RPBE single points of the grains' perfect crystals, in our DFT code (1 atoms): 10 s on one H200.", "r²SCAN single point of the bicrystal, in our DFT code (274 atoms): 152 s on one H200.", "PBEsol single point of the bicrystal, in our DFT code (274 atoms): 77 s on one H200.", "RPBE single point of the bicrystal, in our DFT code (274 atoms): 82 s on one H200.", "r²SCAN transmission in our DFT code, 2 runs (410 to 411 atoms): 487 to 498 s each on one H200.", "PBEsol transmission in our DFT code, 2 runs (410 to 411 atoms): 427 to 430 s each on one H200.", "LAK transmission in our DFT code, 2 runs (410 to 411 atoms): 512 to 513 s each on one H200.", "r²SCAN relaxation of the boundary with its guests taken out again, in our DFT code (274 atoms): 22 s on one H200."]}